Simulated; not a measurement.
{"property": "capture of carriers at a defect's level", "host": "silicon", "formula": "Si", "space_group": "Fd-3m", "defect": "Sn on a site of Si next to an interstitial F", "symbol": "Sn_Si–F_i", "level": "(+1/0)", "series": ["Capture at the levels of Sn_Si–F_i in silicon", "Capture at the (+1/0) level of Sn_Si in silicon, alone and with a neighbouring defect", "Capture at the (+1/0) level of F_i in silicon, alone and with a neighbouring defect"], "method": "Every value is calculated by DFT, and not measured, in our plane-wave PAW DFT code. Each is under its method's name: the screened hybrid HSE06; DD-r²SCAN, which is r²SCAN with a share of 1/ε∞ = 0.089 of unscreened exact exchange; the middle-range hybrid HISS; or plain r²SCAN, whose gap is too narrow. The cell has 216 sites, on r²SCAN's lattice, with a shifted 2×2×2 k-mesh and smooth cutoffs centred on 510 eV (HSE06 and HISS) and 570 eV (DD-r²SCAN and r²SCAN). Each charge's start came from a search of many sites, shapes and spins in r²SCAN and HSE06, on an earlier build. HSE06 relaxed those starts. To find two states that a downhill path joins, one charge's structure is then given the other charge and relaxed. Each method relaxed both states at those spins, and followed each along the line through the minima, with closed shells kept unpolarised. Lower electronic states were searched for at both minima's structures, and not at the other points. The points take a looser SCF tolerance than the default, which moved a test's energy by under 0.2 meV. Where the carrier leaves its orbital on the defect, the difference of the two curves is extended as a straight line. Levels have Kumagai and Oba's correction (Phys. Rev. B 89, 195205), and count from that method's own band edges. Cross-sections follow Alkauskas, Yan and Van de Walle (Phys. Rev. B 90, 075202), on each method's anharmonic curves. All take HSE06's electron–phonon coupling with the bands within 26 meV of the edge, uncorrected for the cell's charge, and a point charge's Sommerfeld factor at HSE06's harmonic mean mass. That analysis is by our own code. There is no spin–orbit coupling, dispersion term, vibrational entropy or narrowing of the gap by vibrations.", "lab_check": {"result": "This kind missed most of the marks that were set before it was compared with measurements. Only its levels passed. The figures are HSE06's, mostly for Si, Ge and GaN, and no gate oxide or silicon nitride was checked.", "levels": "Passed in HSE06 and DD-r²SCAN, and missed in the other two. 55 of 57 were found, and missed by 0.13 eV on average (10% of the gap), and by up to 0.67. DD-r²SCAN's missed by 0.13, HISS's by 0.18 and r²SCAN's by 0.28. Differences within a host missed by 0.14 eV, which is 90% of their mean size, though those over 0.2 eV had the right sign in 93% of pairs. The only three in oxides (Ga₂O₃ and ZnO) were all about 0.4 eV too shallow (34 to 71% of their depth). HSE06's gaps of GaN and AlN are 8% too narrow, and the other hybrids' 5 to 16% too wide. Oxides' gaps may be further off.", "relaxation_energies": "Missed. 20 were too large by 0.17 eV on average (53% of the measured mean), as an offset and not a factor, and the other hybrids' were larger still. In GaN about 0.07 eV of that comes from how the measured ones are defined. Changes within a host were good to 28%, and those over 0.1 eV had the right sign in 96% of pairs. Ten phonon energies were 37% too low, largely as they leave out the ions beyond the cell.", "light": "Missed. All 16 energies were too low, by 0.45 eV on average (17%; DD-r²SCAN's missed by 12% and HISS's by 11%) and by up to 1.3 in ZnO, though changes over 0.2 eV within a host all had the right sign. Ten widths in GaN were within 11% on average, but their order was unreliable.", "cross_sections": "Missed badly. 30 of 44 got a value. The 16 that release under three times their relaxation energy were off by a median factor of 10, and by up to 10⁵. The other 14 were off by a median factor of about 6,000, and by up to 10¹⁰ or more, nearly all too low, as were all 7 at attractive centres.", "barriers": "Missed. The cross-sections' own had a value for only 11, which missed by 0.02 eV on average, or as much as their size. Of the 16 classical barriers on the curves, 8 were under 0.1 eV, and the rest were 0.12 to 2.3 eV. So a high barrier or a small cross-section here doesn't show that the real capture is slow."}, "known_error": "A random sample, of 69 levels of 25 defects, was repeated in HSE06 in a cell about twice as large, at one k-point. In gaps over 2 eV the levels moved by 0.3% of the gap on average, the relaxation energies by 1.5% of their mean and the barriers by 5% of theirs. In narrower gaps those were 1.3%, 7% and 27%, the last mostly in a few cases. Cross-sections typically moved under twofold, but at worst by over 10⁵ (in Ge). By the later, fuller set of those repeats, about one in nine distances between the minima, and one in seven Huang–Rhys factors, moved by 10% or more. Searching 26 crossings in all coordinates changed their barriers by about 20% of their mean, and lowered 5 by over 0.1 eV. In a small cell, VASP's HSE06 repeated 172 sums of the two relaxation energies to 0.3% of their mean in the wider gaps, and to 0.5% in the narrower. In one more it ended in another electronic state, and was 55% higher. A barrier that rests on an extended curve is rough. Searching 61 defects again, with three times the random moves, found a lower state at 7 of their 183 stable charges (4%).", "definitions": "Q is the mass-weighted distance along the straight line from the higher charge's minimum (x = 0) to the lower's (x = 1). A charge's relaxation energy is its energy at the other's structure above its own minimum. Its phonon energy is from the cell's curvature along Q about that minimum, and its Huang–Rhys factor counts the phonons in its relaxation. A barrier on the curves is the least classical energy at which the two states meet, with the carrier at its band's edge. Tunnelling or a crossing off the line can make a real activation energy far lower, and a repulsive centre's field adds to it. Marcus's is (released − λ)²/4λ, for the mean relaxation energy λ, where the two are within twofold. A capture is inverted if it releases more than the final charge's relaxation energy. Light's energies are vertical ones, between the level and that band's edge. They're given where they lie in the gap and both charges keep the carrier on the defect, and don't show that it glows. A width is at half height, for a Gaussian. It takes one vibration along the line for all those in the cell, and so is narrower than they would give wherever soft and stiff ones both take part. A cross-section is for direct capture by many phonons alone, into one final structure, and is the coefficient over √(3kT/m), with the density-of-states mass. It leaves out capture through excited or hydrogen-like states, other vibrations, Auger capture and light, so a real one can be far larger. The carrier is taken to be in its band, though many oxides trap holes by themselves. A host's atom between the sites, with an empty site beside it, has sometimes just swung aside by about 1 Å, with its bonds whole. A small v is a vacancy.", "notes_with_values_in_HSE06_unless_they_name_another_method": ["Some of these results are doubtful; see the notes after them."], "band_gap_eV": {"HSE06": 1.14, "DD-r²SCAN": 1.15, "HISS": 1.42, "r²SCAN": 0.77}, "level_above_valence_band_eV": {"HSE06": 0.98, "DD-r²SCAN": 0.96, "HISS": 1.25, "r²SCAN": 0.7}, "distance_between_the_minima_u½Å": {"HSE06": 3.08, "DD-r²SCAN": 3.6, "HISS": 2.76, "r²SCAN": 2.8}, "longest_move_of_an_atom_Å": {"HSE06": 0.38, "DD-r²SCAN": 0.55, "HISS": 0.28, "r²SCAN": 0.41}, "states": [{"charge": 1, "net_spin_μB": 0, "structure_in_HSE06": "One Sn lies 0.80 Å from a 4-fold site of Si, with 1 F at 2.11 Å and 3 Si at 2.50 to 2.51 Å. One F lies between the sites, with 1 Si at 1.67 Å and 1 Sn at 2.11 Å. Those two atoms are 2.11 Å apart.", "relaxation_energy_eV": {"HSE06": 0.14, "DD-r²SCAN": 0.13, "HISS": 0.16, "r²SCAN": 0.08}, "phonon_energy_meV": {"HSE06": 12, "DD-r²SCAN": 11, "HISS": 13, "r²SCAN": 10}, "Huang_Rhys_factor": {"HSE06": 12.0, "DD-r²SCAN": 12.0, "HISS": 12.0, "r²SCAN": 7.9}}, {"charge": 0, "net_spin_μB": 1, "structure_in_HSE06": "One Sn lies between the sites, with 1 F at 2.22 Å and 6 Si at 2.51 to 3.22 Å. One F lies between the sites, with 1 Si at 1.64 Å and 1 Sn at 2.22 Å. A 4-fold site of Si is empty, 1.02 Å from the Sn and 1.20 Å from the F. Those two atoms are 2.22 Å apart.", "relaxation_is_a_rough_one_from_an_extended_curve_in": "HSE06, DD-r²SCAN, HISS and r²SCAN", "relaxation_energy_eV": {"HSE06": 0.09, "DD-r²SCAN": 0.08, "HISS": 0.1, "r²SCAN": 0.04}, "phonon_energy_meV": {"HSE06": 10, "DD-r²SCAN": 11, "HISS": 12, "r²SCAN": 9}, "Huang_Rhys_factor": {"HSE06": 8.6, "DD-r²SCAN": 7.3, "HISS": 8.7, "r²SCAN": 4.9}}], "electron_capture": {"reaction": "Sn_Si–F_i(+1) + e⁻ → Sn_Si–F_i(0)", "centre": "attractive", "energy_released_eV": {"HSE06": 0.16, "DD-r²SCAN": 0.19, "HISS": 0.17, "r²SCAN": 0.08}, "barrier_rests_on_an_extended_curve_in": "HSE06, DD-r²SCAN, HISS and r²SCAN", "barrier_on_the_curves_eV": {"HSE06": 0.02, "DD-r²SCAN": 0.15, "HISS": 0.02, "r²SCAN": 0.01}, "Marcus's_barrier_eV": {"HSE06": 0.0, "DD-r²SCAN": 0.02, "HISS": 0.0, "r²SCAN": 0.0}, "absorbed_light_that_frees_the_carrier_eV": {"HSE06": 0.29, "DD-r²SCAN": 0.32, "HISS": 0.33, "r²SCAN": 0.16}, "no_cross_section": "No usable electron–phonon coupling was obtained."}, "hole_capture": {"reaction": "Sn_Si–F_i(0) + h⁺ → Sn_Si–F_i(+1)", "centre": "neutral", "energy_released_eV": {"HSE06": 0.98, "DD-r²SCAN": 0.96, "HISS": 1.25, "r²SCAN": 0.7}, "barrier_rests_on_an_extended_curve_in": "HSE06, HISS and r²SCAN", "barrier_on_the_curves_eV": {"HSE06": "over 2.5", "DD-r²SCAN": "over 2.5", "HISS": "over 2.5", "r²SCAN": "over 1.9"}, "Marcus's_barrier_eV": {"HSE06": 1.69, "DD-r²SCAN": 1.72, "HISS": 2.44, "r²SCAN": 1.57}, "emitted_light_eV": {"HSE06": 0.85, "DD-r²SCAN": 0.82, "HISS": 1.09, "r²SCAN": 0.61}, "its_width_at_0_K_eV": {"HSE06": 0.09, "DD-r²SCAN": 0.08, "HISS": 0.11, "r²SCAN": 0.07}, "no_cross_section": "No usable electron–phonon coupling was obtained."}, "agreement_between_methods": {"the_level_lies": {"in the gap's upper half": "HSE06, DD-r²SCAN, HISS and r²SCAN"}, "the_lower_barrier_on_the_curves_is": {"the electron's": "HSE06, DD-r²SCAN and HISS"}, "the_electron's_capture_is": {"inverted": "HSE06, DD-r²SCAN, HISS and r²SCAN"}, "the_hole's_capture_is": {"inverted": "HSE06, DD-r²SCAN, HISS and r²SCAN"}, "range_of_λ_among_the_hybrids_as_percent_of_its_mean": 20}, "atoms_in_HSE06": {"orbital_that_takes_the_carrier": "By Löwdin's projections at x = 0.5 and one k-point, which can make like atoms differ, it has 25% on Sn1 (mostly p), and 17% on the half of the atoms that is furthest from the defect.", "bonds_and_near_distances_that_change_most_Å_from_+1_to_0": ["Sn1–F1 2.110 → 2.221", "Si1–F1 1.670 → 1.641", "Si11–Si7 2.352 → 2.331", "Si8–Si4 2.347 → 2.329", "Si9–Si4 2.347 → 2.329", "Si10–Si3 2.341 → 2.329"], "columns": "atom | place at x = 0, in Å from the defect's middle | move to x = 1, in Å | moments at x = 0 and 1, in μB", "nearest_atoms": ["F1 | 0.52 -0.75 -0.53 | 0.14 0.34 -0.09 | 0.00 0.01", "Sn1 | -0.52 0.75 0.53 | -0.13 0.10 0.13 | 0.00 0.20", "Si1 | 1.60 -1.44 -1.60 | -0.02 0.07 0.03 | 0.00 0.01", "Si2 | 1.45 1.83 1.62 | 0.00 -0.01 0.00 | 0.00 0.04", "Si3 | -1.62 1.83 -1.45 | 0.00 -0.01 0.00 | 0.00 0.04", "Si4 | -1.65 -1.20 1.65 | 0.03 -0.06 -0.03 | 0.00 0.04", "Si5 | -0.04 -2.58 -2.79 | -0.01 0.04 0.05 | 0.00 0.00", "Si6 | 2.79 -2.58 0.05 | -0.04 0.03 0.01 | 0.00 0.00", "Si7 | 2.71 0.27 -2.71 | 0.04 -0.02 -0.04 | 0.00 0.00", "Si8 | -2.81 -2.47 0.06 | -0.01 -0.02 0.00 | 0.00 0.01", "Si9 | -0.06 -2.47 2.81 | 0.00 -0.02 0.01 | 0.00 0.01", "Si10 | -2.82 0.25 -2.69 | 0.00 0.01 0.00 | 0.00 0.01", "Si11 | 4.05 -1.12 -4.05 | 0.03 -0.01 -0.03 | 0.00 0.00"]}, "curves_in_HSE06": {"columns": "x | Q in u½Å | the cell's energy in eV above its own minimum, of Sn_Si–F_i(+1) | of Sn_Si–F_i(0). Brackets mark a point that the curve leaves out, as one charge's electrons are changing their state there or before it, and a dash one that wasn't obtained.", "points": ["-3.18 | -9.79 | 2.253 | –", "-2.39 | -7.34 | 1.227 | –", "-1.59 | -4.90 | 0.500 | (0.620)", "-0.80 | -2.45 | 0.110 | (0.252)", "0.00 | 0.00 | 0.000 | (0.082)", "0.25 | 0.77 | 0.009 | 0.050", "0.50 | 1.54 | 0.035 | 0.024", "0.75 | 2.31 | 0.078 | 0.007", "1.00 | 3.08 | 0.136 | 0.000", "1.80 | 5.52 | 0.457 | 0.103", "2.59 | 7.97 | 1.064 | 0.523", "3.39 | 10.42 | 2.043 | 1.378", "4.14 | 12.73 | (3.309) | 2.587"]}, "host_crystal": {"primitive_cell_Å": ["0.0000 2.7221 -2.7221", "-2.7221 -2.7221 0.0000", "0.0000 2.7221 2.7221"], "supercell_matrix": [[-3, -6, -3], [-3, 0, 3], [-3, 0, -3]], "nearest_image_Å": 16.3, "means_over_directions_in_HSE06": {"optical_permittivity": 11.22, "static_permittivity": 11.2}, "masses_of_one_band_and_valley_in_HSE06": {"electron": {"density_of_states": 0.32, "harmonic_mean": 0.26}, "hole": {"density_of_states": 0.57, "harmonic_mean": 0.22}}}, "notes_on_the_results": {"notes_with_values_in_HSE06_unless_they_name_another_method": ["This Sn_Si–F_i(+1) lies 0.05 eV above the lowest that was found at that charge. The level between the two charges' lowest states is at 1.03 eV from the valence band's edge.", "In Sn_Si–F_i(0), Sn has left its site.", "Sn_Si–F_i(0) is never the lowest charge (a negative U), by at least 0.32 eV: +1 and -1 are equal at 0.71 eV from the valence band's edge.", "In the search for starts this pair at +1 lay above its separated parts at every Fermi level, so there it isn't bound, and would last only while they can't move.", "In r²SCAN an atom ended over 0.25 Å from its start, so the values are for another structure than HSE06's."]}, "run_times": ["HSE06 relaxation and search for lower electronic states in our DFT code, 3 runs (217 atoms): 45 to 95 s each on one H100.", "HSE06 in our DFT code: both charges' relaxations, the points of both curves, and the searches for lower electronic states (217 atoms): 630 s on one H100.", "HSE06 relaxation of the perfect supercell, and band edges in the primitive cell, in our DFT code (216 atoms): 22 s on one H200.", "HSE06 electron–phonon couplings with the band edges in our DFT code (217 atoms): 221 s on one H100.", "DD-r²SCAN in our DFT code: both charges' relaxations, the points of both curves, and the searches for lower electronic states (217 atoms): 1,168 s on one H100.", "DD-r²SCAN relaxation of the perfect supercell, and band edges in the primitive cell, in our DFT code (216 atoms): 26 s on one H200.", "HISS in our DFT code: both charges' relaxations, the points of both curves, and the searches for lower electronic states (217 atoms): 701 s on one H100.", "HISS relaxation of the perfect supercell, and band edges in the primitive cell, in our DFT code (216 atoms): 36 s on one H200.", "r²SCAN in our DFT code: both charges' relaxations, the points of both curves, and the searches for lower electronic states (217 atoms): 5,856 s on 32 vCPUs (AMD EPYC 9755).", "r²SCAN relaxation of the perfect supercell, and band edges in the primitive cell, in our DFT code (216 atoms): 57 s on 32 vCPUs (AMD EPYC)."]}